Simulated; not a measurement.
{"formula": "Ba8Ni6N7", "space_group": "C2/c", "property": "band gap", "method": {"name": "HSE06, without phonons or spin–orbit coupling", "program": "dft", "known_error": "In our tests on 44 magnetic insulators of 3d metals, HSE06 missed the measured gap, mostly an edge of absorption, by 0.7 eV on average, and was usually too wide."}, "notes": ["HSE06 can open a false gap in a magnetic chalcogenide, pnictide or intermetallic compound of V, Cr, Fe, Co or Ni that is really a metal, or make a real gap far too wide: in one of our tests three times the measured one.", "Coordinates of k are in the reciprocal axes of the conventional cell.", "The remaining notes are on the crystal's structure and ground state.", "r²SCAN can choose the wrong magnetic order, or give one to a crystal that really has none."], "caution": "The crystal's structure or ground state is in some doubt; see the notes after the results.", "values": {"band_gap_eV": 0.79, "gap_type": "direct", "valence_top_at": "zone-boundary point k = (0, 1, 0)", "conduction_bottom_at": "zone-boundary point k = (0, 1, 0)", "least_direct_gap_eV": 0.79, "sizes_of_the_largest_moments_within_atomic_spheres_μB": {"Ni": 0.82, "N": 0.2}}, "structure": {"cell": {"a": 9.517, "b": 16.61, "c": 12.004, "beta": 107.03}, "sites": [["Ba", "4e", 0, 0.2473, 0.25], ["Ba", "4e", 0, 0.9177, 0.25], ["Ba", "8f", 0.0651, 0.298, 0.6033], ["Ba", "8f", 0.0855, 0.4678, 0.1429], ["Ba", "8f", 0.207, 0.0896, 0.1001], ["Ni", "8f", 0.1391, 0.0793, 0.3858], ["Ni", "8f", 0.2475, 0.119, 0.6013], ["Ni", "8f", 0.2479, 0.2085, 0.8669], ["N", "4c", 0.25, 0.25, 0], ["N", "4e", 0, 0.0851, 0.25], ["N", "4e", 0, 0.5922, 0.25], ["N", "8f", 0.1946, 0.4418, 0.5001], ["N", "8f", 0.238, 0.1691, 0.7286]], "relaxed_in": "r²SCAN", "starting_structure": "a calculated one from the Materials Project"}, "ground_state": {"method": "r²SCAN", "program": "dft", "energy_above_hull_meV_per_atom": 4, "band_gap_eV": 0.14, "magnetic_order": "ferrimagnetic"}, "notes_on_the_results": {"notes": ["Both edges belong to the minority spin.", "The remaining notes are on the crystal's structure and ground state.", "In its magnetic order, a distortion shifts atoms by up to 0.02 Å, which is averaged out in the structure that is given.", "Calculated moments can open a gap as narrow as this crystal's in one that is really a metal, as r²SCAN's do in TaSe₂, though a real gap may also be wider."]}, "run_times": {"this_property": ["HSE06 single point with band energies, 2 runs (42 atoms, 8 k-points, spin-polarised): 6.3 min (bands at 5 k-points) and 11 min (bands at 8 k-points) on 32 vCPUs (AMD EPYC).", "PBEsol+U single point, 4 runs (42 atoms, 3 k-points, spin-polarised): 34 to 53 s each on 4 vCPUs (AMD EPYC), summing to 3.0 min.", "PBEsol+U search for the lowest filling of the orbitals (42 atoms, 3 k-points, spin-polarised, light settings): 3.9 min on 4 vCPUs (AMD EPYC).", "HSE06 single point with band energies (42 atoms, 8 k-points, bands at 8 k-points, spin-polarised): 46 min on 32 vCPUs (AMD EPYC).", "Together these used 34 vCPU-hours."]}}